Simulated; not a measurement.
{"formula": "Sr2Al2Ge2P", "space_group": "C2/m", "property": "Bader charges", "method": {"name": "r²SCAN, with Bader's analysis of the density", "program": "our DFT code", "known_error": "In our tests on over 100 crystals, our DFT code's and VASP's mean charges of an element differed by 0.01 e in the median, and by about 0.3 e at most, in perchlorates, where our DFT code's match a calculation with all the electrons."}, "notes": ["A Bader charge is not an oxidation state: in a salt it's usually smaller, and in an alloy it also counts how the atoms share the space.", "Our own script averages the atoms' charges, and gives any maximum of the density on a bond between two like atoms of a non-metal or metalloid to those atoms.", "Electrons between the atoms, as in an electride, count as an atom's unless the density has a maximum there."], "values": {"mean_charges_e": {"Sr": 1.42, "Al": 1.74, "Ge": -2.1, "P": -2.13}, "mean_basin_volumes_Å3": {"Sr": 20.1, "Al": 9.2, "Ge": 38.9, "P": 33.7}}, "structure": {"cell": {"a": 13.093, "b": 4.224, "c": 7.783, "beta": 127.83}, "sites": [["Sr", "4i", 0.4362, 0, 0.1919], ["Al", "4i", 0.2077, 0, 0.3387], ["Ge", "4i", 0.1725, 0, 0.6377], ["P", "2a", 0, 0, 0]], "relaxed_in": "r²SCAN", "starting_structure": "a calculated one from the Alexandria database"}, "ground_state": {"method": "r²SCAN", "program": "our DFT code", "energy_above_hull_meV_per_atom": 104, "magnetic_order": "none"}, "run_times": {"this_property": ["Our DFT code, r²SCAN single point with Bader charges (7 atoms, 540 k-points): 12 s on 16 vCPUs (Intel Xeon)."]}}